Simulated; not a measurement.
{"formula": "Hf3O3N2", "space_group": "Cm", "property": "surface energy and band edges", "of": {"face": "(0 0 1)", "terminations": ["N, with Hf at 0.13 Å and O at 1.48 Å beneath it as cut", "O, with HfO at 0.46 Å beneath it as cut"]}, "method": {"name": "r²SCAN on a slab", "program": "dft"}, "notes": ["The cut breaks 9.5 Hf–O (2.15 to 2.29 Å) and 4.7 Hf–N (2.12 Å) bonds per nm², for the two new faces together.", "The slab's two sides differ, so its energy and stress are their means, and any pair of numbers is in the order of the terminations.", "The slab is bare and stoichiometric. A learned potential (PET-OMat) chose its cut.", "The values leave out spin–orbit coupling.", "The remaining notes are on the crystal's structure and ground state.", "The gap in r²SCAN is typically 20 to 30% too narrow, by our tests."], "caution": "Some of these results are doubtful; see the notes after them.", "values": {"mean_surface_energy_J_per_m2": null, "ionisation_energy_eV": null, "electron_affinity_eV": null}, "structure": {"cell": {"a": 10.465, "b": 4.037, "c": 10.541, "beta": 90.37}, "sites": [["Hf", "2a", 0, 0, 0], ["Hf", "2a", 0.0023, 0, 0.378], ["Hf", "2a", 0.0527, 0, 0.6809], ["Hf", "2a", 0.6686, 0, 0.1891], ["Hf", "2a", 0.7135, 0, 0.5004], ["Hf", "2a", 0.7164, 0, 0.8716], ["O", "2a", 0.1076, 0, 0.1846], ["O", "2a", 0.1689, 0, 0.866], ["O", "2a", 0.8147, 0, 0.3211], ["O", "2a", 0.8191, 0, 0.0563], ["O", "2a", 0.9043, 0, 0.5531], ["O", "2a", 0.9083, 0, 0.8248], ["N", "2a", 0.1591, 0, 0.5114], ["N", "2a", 0.5565, 0, 0.3553], ["N", "2a", 0.5621, 0, 0.0102], ["N", "2a", 0.6225, 0, 0.6931]], "relaxed_in": "r²SCAN", "starting_structure": "a calculated one from the Alexandria database", "slab": {"atoms": 32, "thickness_A": 21.1, "surface_cell": {"a": 4.04, "b": 5.61, "gamma": 111.1}}}, "ground_state": {"method": "r²SCAN", "program": "dft", "energy_above_hull_meV_per_atom": 20, "magnetic_order": "none"}, "notes_on_the_results": {"notes": ["As cut, the slab has an electric field inside, from a polar cut or from charge that passes between its sides, and it wasn't relaxed. Another termination of this face needn't have one. Such a field tilts a slab's levels, and makes its energy depend on its thickness. So its figures are unreliable, and none is given as a value.", "The remaining notes are on the crystal's structure and ground state.", "The crystal lies 20 meV per atom above another structure of this formula, one from our own calculations in space group Cmc2_1."], "on_the_method": {"known_error": "None applies, since it gives no value."}}, "run_times": {"this_property": ["The learned potential PET-OMat, first guess at the structure, which DFT may not use (16 atoms): 9 s on 4 vCPUs (AMD EPYC).", "The learned potential PET-OMat, screening and relaxations of candidate slabs, 5 runs (at most 128 atoms): from 41 s (1 face) to 6.6 min (17 faces) on 16 vCPUs, summing to 13 min.", "r²SCAN relaxation in a fixed cell, 2 runs (4 k-points, cell with vacuum): 80 s (96 atoms, 7 steps) and 2.0 min (144 atoms, 6 steps) on 16 vCPUs (AMD EPYC).", "r²SCAN single point, 15 runs: from 20 s (32 atoms, 25 k-points, cell with vacuum) to 12 min (80 atoms, 70 k-points, cell with vacuum) on 16 vCPUs (AMD EPYC), summing to 36 min.", "r²SCAN single point, 5 runs (16 atoms): from 9 s (48 k-points) to 25 s (60 k-points) on 4 vCPUs (AMD EPYC), summing to 79 s.", "r²SCAN single point with band energies (144 atoms, 4 k-points, bands at 14 k-points, cell with vacuum): 5.6 min on 16 vCPUs (AMD EPYC).", "r²SCAN single point with band energies, 2 runs (16 atoms, bands at 1 k-point): 7 s (24 k-points) and 8 s (30 k-points) on 4 vCPUs (AMD EPYC).", "HSE06 single point with band energies (16 atoms, 24 k-points, bands at 3 k-points): 27 s on 16 vCPUs (AMD EPYC).", "HSE06 single point (96 atoms, 4 k-points, cell with vacuum): 5.4 min on 16 vCPUs (AMD EPYC).", "Together these used 17 vCPU-hours.", "These runs were for 5 cuts of its faces together."]}}